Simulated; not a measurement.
{"material": "amorphous Si₀.₇Ta₀.₃O₂.₁₅ on InP", "family": "amorphous insulators on silicon, germanium and other cubic channels", "design": {"channel": "InP", "host": "Si", "guest": "Ta", "share": 0.3, "nitrogen": 0}, "what": "one periodic stack of amorphous Si₀.₇Ta₀.₃O₂.₁₅ and InP(001), with two interfaces", "formula": "In48Ta14O113P40Si33", "method": "A stack is periodic, with two abrupt interfaces on InP(001), and has no native oxide, interlayer, hydrogen or fixed charge. Both of the channel's faces end in In. The insulator has just enough extra anions to take the electrons of the faces' cut bonds. The insulator was melted and quenched between the faces by the learned potential PET-MAD, with every mass set to 25 u, under restraints that keep the channel whole, its back bonds free of anions, the anions apart and the film unpolarised. Then r²SCAN relaxed it for up to about eight steps at one k-point, with the channel's inner planes held, and lined up the two sides by the potentials at their atoms. The insulator's edges are medians over 6 cells of the glass alone, which PET-MAD quenched and r²SCAN relaxed. They are from PBE0 with 1/ε∞ of exact exchange, in one snapshot of PET-MAD's zero-point and 300 K vibrations. The channel's edges are HSE06's at r²SCAN's lattice, with the valence edge raised as spin–orbit coupling raises r²SCAN's. The code is our DFT code, but for the channel's lattice and spin–orbit shift and the glass's ε∞, which are VASP's.", "check_against_measurements": {"summary": "This method failed its check, against internal photoemission from one group on 12 channels and photoemission from seven groups on silicon. Between channels, a change in the insulator's conduction edge over the channel's valence edge was 0.68 eV off (root mean square), where 0.5 was allowed and predicting no change gives 0.70. A change of insulator was 0.69 eV off for electrons, against 0.64, and 0.87 for holes, against 0.92. Without silica, both were about twice as far off as predicting no change. Against internal photoemission, the conduction edges of insulators other than silica lay 0.5 eV too low on silicon, on average, and 0.5 eV too high on germanium. Barriers for holes were 0.7 eV too high on average, and Al₂O₃'s and HfO₂'s on silicon 0.9 to 2.3 eV too high. Nine of the alloy channels weren't compared, SiGe among them. The channel's gap, which the barrier for electrons subtracts, is unchecked, as are the density, the permittivity and the bonds.", "properties": {}}, "caveats": ["The potential feels no long-range field, and it sets where the ions near the interface end up, and so the interface's dipole. Melting eight pairs again in r²SCAN moved their mean barriers by up to 0.7 eV, and the standard errors leave that out.", "A stack has a gap if r²SCAN gives it over 0.3 eV at its one k-point. The others are averaged in, and the mean is unsound if they are the majority.", "By our own rule, a cell is partly crystallised if its cations' strongest Bragg peak is over half a perfect crystal's. Glassy ones have 0.15 to 0.4 of it, and some lie between.", "The hybrid's gaps of these glasses can miss those of real films by about 2 eV either way. Silica's is 9.9 eV against a measured 8.9 (Afanas'ev and Stesmans, 2000)."], "this_stack": {"electron_barrier_ev": 3.174, "hole_barrier_ev": 3.536, "r2scan_gap_at_one_k_point_ev": 1.754}, "mean_of_all_stacks": {"electron_barrier_ev": 2.918, "hole_barrier_ev": 3.788, "percent_with_a_gap": 100.0}, "partly_crystallised": false, "strongest_bragg_peak_of_the_cations": 0.153, "mean_atom_of_the_channel_faces": {"bonds_to_insulator_anions": 2.562, "bonds_to_insulator_cations": 0.312, "bonds_along_the_face": 0.0, "share_with_under_four_bonds": 0.0}, "largest_force_left_ev_angstrom": 0.064, "quench_ps": 13.8, "structure_from_learned_potential": {"lattice_angstrom": [[11.81, 0.0, 0.0], [0.0, 11.81, 0.0], [0.0, 0.0, 32.908]], "sites_fractional": [["In", 0.0259, 0.0339, 0.4464], ["In", 0.2556, 0.2635, 0.4322], ["In", 0.9698, 0.4925, 0.4521], ["In", 0.2644, 0.7592, 0.4374], ["In", 0.4646, 0.0061, 0.4697], ["In", 0.7622, 0.2565, 0.4556], ["In", 0.5231, 0.5262, 0.4396], ["In", 0.7473, 0.7578, 0.4566], ["P", 0.1132, 0.3936, 0.4035], ["P", 0.3925, 0.1236, 0.4044], ["P", 0.1247, 0.8852, 0.4027], ["P", 0.3835, 0.6305, 0.3954], ["P", 0.6413, 0.3786, 0.4038], ["P", 0.8732, 0.134, 0.4047], ["P", 0.6163, 0.8843, 0.4104], ["P", 0.8639, 0.6293, 0.4054], ["In", 0.9976, 0.2533, 0.3585], ["In", 0.2582, 0.006, 0.3587], ["In", 0.9965, 0.7498, 0.3606], ["In", 0.2514, 0.5043, 0.3569], ["In", 0.511, 0.2556, 0.3596], ["In", 0.7444, 0.9961, 0.3626], ["In", 0.5151, 0.7643, 0.3585], ["In", 0.7538, 0.5044, 0.3574], ["P", 0.125, 0.125, 0.314], ["P", 0.375, 0.375, 0.314], ["P", 0.125, 0.625, 0.314], ["P", 0.375, 0.875, 0.314], ["P", 0.625, 0.125, 0.314], ["P", 0.875, 0.375, 0.314], ["P", 0.625, 0.625, 0.314], ["P", 0.875, 0.875, 0.314], ["In", 0.0, 0.0, 0.2692], ["In", 0.25, 0.25, 0.2692], ["In", 0.0, 0.5, 0.2692], ["In", 0.25, 0.75, 0.2692], ["In", 0.5, 0.0, 0.2692], ["In", 0.75, 0.25, 0.2692], ["In", 0.5, 0.5, 0.2692], ["In", 0.75, 0.75, 0.2692], ["P", 0.125, 0.375, 0.2243], ["P", 0.375, 0.125, 0.2243], ["P", 0.125, 0.875, 0.2243], ["P", 0.375, 0.625, 0.2243], ["P", 0.625, 0.375, 0.2243], ["P", 0.875, 0.125, 0.2243], ["P", 0.625, 0.875, 0.2243], ["P", 0.875, 0.625, 0.2243], ["In", 0.0, 0.25, 0.1794], ["In", 0.25, 0.0, 0.1794], ["In", 0.0, 0.75, 0.1794], ["In", 0.25, 0.5, 0.1794], ["In", 0.5, 0.25, 0.1794], ["In", 0.75, 0.0, 0.1794], ["In", 0.5, 0.75, 0.1794], ["In", 0.75, 0.5, 0.1794], ["P", 0.125, 0.125, 0.1346], ["P", 0.375, 0.375, 0.1346], ["P", 0.125, 0.625, 0.1346], ["P", 0.375, 0.875, 0.1346], ["P", 0.625, 0.125, 0.1346], ["P", 0.875, 0.375, 0.1346], ["P", 0.625, 0.625, 0.1346], ["P", 0.875, 0.875, 0.1346], ["In", 0.9961, 0.0014, 0.0886], ["In", 0.2489, 0.2496, 0.0903], ["In", 0.0054, 0.4958, 0.0929], ["In", 0.2539, 0.7479, 0.0887], ["In", 0.5021, 0.9985, 0.0885], ["In", 0.7461, 0.2485, 0.09], ["In", 0.4937, 0.5078, 0.0893], ["In", 0.7427, 0.758, 0.0895], ["P", 0.1269, 0.3775, 0.0455], ["P", 0.3725, 0.1266, 0.0451], ["P", 0.1234, 0.8695, 0.0446], ["P", 0.3816, 0.6352, 0.0391], ["P", 0.6175, 0.3769, 0.0466], ["P", 0.8524, 0.1092, 0.0441], ["P", 0.6182, 0.8744, 0.0421], ["P", 0.8763, 0.6208, 0.0541], ["In", 0.9727, 0.2576, 0.0154], ["In", 0.2489, 0.9972, 0.0027], ["In", 0.9961, 0.7354, 0.0064], ["In", 0.2564, 0.5007, 0.0002], ["In", 0.4876, 0.2621, 0.0019], ["In", 0.7314, 0.9846, 0.9854], ["In", 0.5122, 0.7495, 0.9847], ["In", 0.7495, 0.5057, 0.0099], ["Si", 0.2444, 0.1565, 0.5088], ["O", 0.5075, 0.599, 0.8335], ["O", 0.7659, 0.5659, 0.7678], ["O", 0.3786, 0.3869, 0.9741], ["O", 0.7102, 0.89, 0.626], ["Si", 0.055, 0.6587, 0.599], ["O", 0.2488, 0.6846, 0.4928], ["O", 0.1421, 0.8398, 0.8162], ["O", 0.2016, 0.3605, 0.596], ["O", 0.3144, 0.4772, 0.5427], ["O", 0.8877, 0.3585, 0.4887], ["O", 0.5856, 0.3058, 0.6188], ["O", 0.0934, 0.7626, 0.7005], ["O", 0.9712, 0.8648, 0.9017], ["O", 0.4531, 0.6506, 0.9321], ["O", 0.1454, 0.5686, 0.582], ["O", 0.9857, 0.2582, 0.9488], ["O", 0.8169, 0.3379, 0.8991], ["O", 0.436, 0.0784, 0.8467], ["O", 0.9902, 0.4716, 0.9209], ["O", 0.9684, 0.6137, 0.4953], ["O", 0.8704, 0.8686, 0.4777], ["O", 0.7848, 0.2593, 0.7665], ["Si", 0.0958, 0.1707, 0.9429], ["O", 0.5865, 0.9165, 0.5588], ["O", 0.2126, 0.4742, 0.9364], ["Si", 0.8872, 0.7748, 0.8806], ["O", 0.8534, 0.3904, 0.9792], ["O", 0.4048, 0.4786, 0.6986], ["O", 0.2065, 0.3167, 0.7442], ["O", 0.3865, 0.8436, 0.889], ["Ta", 0.4469, 0.6945, 0.879], ["O", 0.6091, 0.1312, 0.9776], ["O", 0.1155, 0.7801, 0.6016], ["Ta", 0.5369, 0.2341, 0.6658], ["O", 0.2772, 0.0791, 0.6415], ["Si", 0.8855, 0.3657, 0.5399], ["Si", 0.1178, 0.3005, 0.7825], ["O", 0.0921, 0.608, 0.9776], ["O", 0.2799, 0.291, 0.4969], ["O", 0.4126, 0.9734, 0.7124], ["O", 0.2958, 0.7967, 0.7387], ["O", 0.0977, 0.1698, 0.7922], ["Si", 0.5121, 0.0194, 0.8116], ["Si", 0.3388, 0.9238, 0.7511], ["Si", 0.6673, 0.8268, 0.843], ["O", 0.949, 0.0677, 0.4998], ["O", 0.3819, 0.85, 0.4784], ["Si", 0.9064, 0.3694, 0.9341], ["Si", 0.377, 0.3809, 0.516], ["O", 0.2729, 0.8619, 0.6639], ["O", 0.3487, 0.4828, 0.7777], ["O", 0.0836, 0.192, 0.62], ["O", 0.5193, 0.009, 0.9204], ["O", 0.7825, 0.3034, 0.562], ["O", 0.3059, 0.2337, 0.8746], ["O", 0.6451, 0.2798, 0.4994], ["O", 0.6777, 0.7349, 0.8073], ["O", 0.2162, 0.0435, 0.8417], ["O", 0.1761, 0.3721, 0.8198], ["Si", 0.129, 0.8756, 0.5667], ["Ta", 0.109, 0.0082, 0.8013], ["O", 0.1144, 0.6512, 0.8991], ["O", 0.5979, 0.648, 0.4767], ["Si", 0.6632, 0.0162, 0.5384], ["O", 0.5026, 0.6444, 0.6628], ["O", 0.6533, 0.8361, 0.9521], ["O", 0.8188, 0.6961, 0.9131], ["O", 0.4577, 0.2316, 0.9342], ["O", 0.3529, 0.0791, 0.5112], ["Ta", 0.3579, 0.3583, 0.7336], ["Si", 0.3828, 0.5736, 0.6643], ["O", 0.6263, 0.0272, 0.4915], ["Si", 0.6065, 0.6625, 0.6945], ["O", 0.9954, 0.3503, 0.769], ["O", 0.5169, 0.0833, 0.652], ["O", 0.0061, 0.3221, 0.5575], ["O", 0.4405, 0.7045, 0.5376], ["O", 0.9314, 0.2005, 0.7124], ["O", 0.0654, 0.0242, 0.6684], ["O", 0.591, 0.7639, 0.8771], ["O", 0.8064, 0.9765, 0.6917], ["O", 0.0174, 0.8864, 0.5379], ["O", 0.6771, 0.2854, 0.8339], ["O", 0.7918, 0.8609, 0.8611], ["Ta", 0.3248, 0.3393, 0.9189], ["O", 0.8501, 0.8042, 0.9819], ["Ta", 0.594, 0.6386, 0.537], ["Si", 0.7477, 0.2395, 0.8723], ["Si", 0.0986, 0.5527, 0.932], ["O", 0.9444, 0.6826, 0.5718], ["O", 0.4833, 0.87, 0.6263], ["Si", 0.8116, 0.5426, 0.7224], ["O", 0.2522, 0.8507, 0.5458], ["O", 0.3744, 0.8949, 0.9688], ["O", 0.8306, 0.0273, 0.9355], ["O", 0.6687, 0.7859, 0.6924], ["O", 0.0575, 0.0959, 0.9047], ["O", 0.1736, 0.1761, 0.5496], ["Si", 0.5603, 0.1365, 0.9311], ["Ta", 0.6252, 0.2706, 0.7773], ["O", 0.8405, 0.1439, 0.8625], ["O", 0.4302, 0.93, 0.7877], ["O", 0.0179, 0.6213, 0.6444], ["O", 0.3509, 0.4433, 0.8746], ["Si", 0.9811, 0.7008, 0.682], ["O", 0.2945, 0.6569, 0.8515], ["Ta", 0.1189, 0.7052, 0.8428], ["O", 0.7618, 0.6784, 0.5225], ["O", 0.2278, 0.9971, 0.759], ["Si", 0.89, 0.3079, 0.7413], ["O", 0.7949, 0.9754, 0.5449], ["O", 0.996, 0.9858, 0.7517], ["Ta", 0.6191, 0.2901, 0.5553], ["O", 0.8497, 0.4131, 0.7139], ["O", 0.3442, 0.5225, 0.6207], ["Ta", 0.3914, 0.9718, 0.6563], ["O", 0.4573, 0.3075, 0.5453], ["O", 0.4509, 0.281, 0.7673], ["O", 0.8879, 0.7932, 0.6664], ["Si", 0.2527, 0.4847, 0.5862], ["Si", 0.9051, 0.9467, 0.5163], ["O", 0.202, 0.2544, 0.9404], ["O", 0.6109, 0.9453, 0.8319], ["Si", 0.7667, 0.8578, 0.6689], ["Si", 0.1136, 0.2662, 0.5798], ["Si", 0.3141, 0.1002, 0.8675], ["O", 0.134, 0.9906, 0.5922], ["O", 0.5499, 0.6503, 0.7401], ["O", 0.6535, 0.1832, 0.9012], ["O", 0.6306, 0.1316, 0.5632], ["O", 0.3914, 0.2671, 0.6855], ["O", 0.5781, 0.1157, 0.7861], ["O", 0.1081, 0.1014, 0.9847], ["Ta", 0.947, 0.0452, 0.705], ["O", 0.2756, 0.6463, 0.6802], ["O", 0.6843, 0.6344, 0.9747], ["Si", 0.1428, 0.0716, 0.6303], ["O", 0.8639, 0.4954, 0.5515], ["O", 0.5983, 0.4321, 0.7808], ["O", 0.1377, 0.5838, 0.8085], ["Si", 0.3324, 0.7699, 0.5168], ["O", 0.1672, 0.1334, 0.4677], ["Si", 0.3989, 0.9421, 0.9229], ["Si", 0.885, 0.6207, 0.5338], ["Si", 0.5996, 0.8462, 0.6005], ["O", 0.9205, 0.6238, 0.7157], ["O", 0.4232, 0.4301, 0.4745], ["Ta", 0.6125, 0.5922, 0.7878], ["Ta", 0.2765, 0.4995, 0.8258], ["Si", 0.2308, 0.7667, 0.6961], ["O", 0.9803, 0.9925, 0.834], ["O", 0.7078, 0.5701, 0.6905], ["O", 0.3048, 0.0387, 0.9127], ["O", 0.6199, 0.2574, 0.713], ["O", 0.6195, 0.715, 0.5883], ["O", 0.9561, 0.7051, 0.8463], ["Si", 0.7539, 0.7409, 0.9544], ["O", 0.599, 0.4903, 0.5484], ["Ta", 0.9219, 0.0218, 0.8889]]}, "structure_after_r2scan": {"lattice_angstrom": [[11.81, 0.0, 0.0], [0.0, 11.81, 0.0], [0.0, 0.0, 32.908]], "sites_fractional": [["In", 0.0309, 0.032, 0.4467], ["In", 0.2661, 0.2673, 0.4345], ["In", 0.9748, 0.488, 0.4522], ["In", 0.2638, 0.7547, 0.4381], ["In", 0.4719, 0.9971, 0.4676], ["In", 0.7642, 0.2544, 0.4537], ["In", 0.5226, 0.5225, 0.4413], ["In", 0.7503, 0.7523, 0.4563], ["P", 0.1183, 0.39, 0.4045], ["P", 0.3959, 0.1238, 0.4045], ["P", 0.1269, 0.8826, 0.4029], ["P", 0.3848, 0.6274, 0.3964], ["P", 0.6424, 0.3787, 0.404], ["P", 0.8765, 0.1295, 0.4049], ["P", 0.6177, 0.8805, 0.4109], ["P", 0.8678, 0.6258, 0.4057], ["In", 0.999, 0.2527, 0.3589], ["In", 0.259, 0.0068, 0.3592], ["In", 0.9974, 0.7495, 0.3606], ["In", 0.2513, 0.5036, 0.3571], ["In", 0.5114, 0.2563, 0.3594], ["In", 0.7442, 0.9948, 0.3628], ["In", 0.5138, 0.763, 0.3587], ["In", 0.7544, 0.5049, 0.3574], ["P", 0.125, 0.125, 0.314], ["P", 0.375, 0.375, 0.314], ["P", 0.125, 0.625, 0.314], ["P", 0.375, 0.875, 0.314], ["P", 0.625, 0.125, 0.314], ["P", 0.875, 0.375, 0.314], ["P", 0.625, 0.625, 0.314], ["P", 0.875, 0.875, 0.314], ["In", 0.0, 0.0, 0.2692], ["In", 0.25, 0.25, 0.2692], ["In", 0.0, 0.5, 0.2692], ["In", 0.25, 0.75, 0.2692], ["In", 0.5, 0.0, 0.2692], ["In", 0.75, 0.25, 0.2692], ["In", 0.5, 0.5, 0.2692], ["In", 0.75, 0.75, 0.2692], ["P", 0.125, 0.375, 0.2243], ["P", 0.375, 0.125, 0.2243], ["P", 0.125, 0.875, 0.2243], ["P", 0.375, 0.625, 0.2243], ["P", 0.625, 0.375, 0.2243], ["P", 0.875, 0.125, 0.2243], ["P", 0.625, 0.875, 0.2243], ["P", 0.875, 0.625, 0.2243], ["In", 0.0, 0.25, 0.1794], ["In", 0.25, 0.0, 0.1794], ["In", 0.0, 0.75, 0.1794], ["In", 0.25, 0.5, 0.1794], ["In", 0.5, 0.25, 0.1794], ["In", 0.75, 0.0, 0.1794], ["In", 0.5, 0.75, 0.1794], ["In", 0.75, 0.5, 0.1794], ["P", 0.125, 0.125, 0.1346], ["P", 0.375, 0.375, 0.1346], ["P", 0.125, 0.625, 0.1346], ["P", 0.375, 0.875, 0.1346], ["P", 0.625, 0.125, 0.1346], ["P", 0.875, 0.375, 0.1346], ["P", 0.625, 0.625, 0.1346], ["P", 0.875, 0.875, 0.1346], ["In", 0.9967, 0.0005, 0.0888], ["In", 0.2497, 0.2486, 0.0905], ["In", 0.0066, 0.494, 0.0927], ["In", 0.2543, 0.7469, 0.0884], ["In", 0.5031, 0.9969, 0.0888], ["In", 0.7491, 0.246, 0.0898], ["In", 0.4949, 0.5062, 0.089], ["In", 0.744, 0.7558, 0.0896], ["P", 0.1268, 0.3747, 0.0448], ["P", 0.3722, 0.1235, 0.0453], ["P", 0.1224, 0.8683, 0.0435], ["P", 0.3813, 0.6326, 0.0382], ["P", 0.6185, 0.3731, 0.0464], ["P", 0.8529, 0.1052, 0.0432], ["P", 0.6172, 0.8702, 0.0424], ["P", 0.8762, 0.6178, 0.0535], ["In", 0.9814, 0.2463, 0.0141], ["In", 0.2497, 0.9954, 0.0024], ["In", 0.9959, 0.7317, 0.0057], ["In", 0.2569, 0.4959, 0.9997], ["In", 0.4891, 0.2569, 0.0023], ["In", 0.7316, 0.9773, 0.9866], ["In", 0.5122, 0.7452, 0.9848], ["In", 0.7516, 0.4996, 0.0093], ["Si", 0.2499, 0.1462, 0.5083], ["O", 0.5124, 0.5943, 0.8345], ["O", 0.7697, 0.551, 0.768], ["O", 0.3771, 0.3793, 0.9736], ["O", 0.7128, 0.8821, 0.6258], ["Si", 0.0614, 0.6419, 0.6006], ["O", 0.2511, 0.6783, 0.4935], ["O", 0.1458, 0.8366, 0.8181], ["O", 0.2149, 0.3432, 0.5933], ["O", 0.3266, 0.4713, 0.5434], ["O", 0.8944, 0.3484, 0.4871], ["O", 0.5936, 0.2961, 0.6176], ["O", 0.0945, 0.7578, 0.6995], ["O", 0.9738, 0.8541, 0.9034], ["O", 0.4542, 0.6456, 0.9316], ["O", 0.1516, 0.5502, 0.5845], ["O", 0.9865, 0.2551, 0.9468], ["O", 0.82, 0.3296, 0.896], ["O", 0.441, 0.059, 0.8437], ["O", 0.9886, 0.4672, 0.9189], ["O", 0.9713, 0.6061, 0.4963], ["O", 0.8748, 0.861, 0.4768], ["O", 0.7852, 0.2607, 0.766], ["Si", 0.0942, 0.1664, 0.9401], ["O", 0.5948, 0.9009, 0.5574], ["O", 0.2096, 0.4652, 0.937], ["Si", 0.889, 0.7653, 0.8821], ["O", 0.8495, 0.3859, 0.9764], ["O", 0.4035, 0.4777, 0.701], ["O", 0.2067, 0.3083, 0.7433], ["O", 0.3816, 0.837, 0.8892], ["Ta", 0.4457, 0.6895, 0.8787], ["O", 0.6085, 0.1204, 0.9787], ["O", 0.1227, 0.7629, 0.6016], ["Ta", 0.5402, 0.2296, 0.665], ["O", 0.2777, 0.0734, 0.6384], ["Si", 0.8923, 0.3531, 0.5381], ["Si", 0.1159, 0.294, 0.7811], ["O", 0.0886, 0.6022, 0.9769], ["O", 0.2804, 0.284, 0.5001], ["O", 0.4098, 0.9696, 0.7105], ["O", 0.2981, 0.7887, 0.7362], ["O", 0.0912, 0.1632, 0.7894], ["Si", 0.5184, 0.0064, 0.8079], ["Si", 0.3414, 0.9149, 0.7494], ["Si", 0.6722, 0.8192, 0.8431], ["O", 0.9621, 0.0543, 0.5018], ["O", 0.3823, 0.8441, 0.4782], ["Si", 0.9052, 0.3645, 0.9323], ["Si", 0.3825, 0.3714, 0.5163], ["O", 0.2727, 0.8583, 0.6621], ["O", 0.3475, 0.4727, 0.7786], ["O", 0.0842, 0.1831, 0.6183], ["O", 0.5202, 0.0027, 0.9193], ["O", 0.791, 0.2856, 0.5596], ["O", 0.3339, 0.2309, 0.8717], ["O", 0.6481, 0.2698, 0.4985], ["O", 0.6929, 0.7193, 0.8108], ["O", 0.2169, 0.0538, 0.8404], ["O", 0.173, 0.3629, 0.8193], ["Si", 0.131, 0.861, 0.5674], ["Ta", 0.1106, 0.0034, 0.8016], ["O", 0.1185, 0.6437, 0.8988], ["O", 0.6041, 0.6441, 0.477], ["Si", 0.6707, 0.0021, 0.5375], ["O", 0.5038, 0.6402, 0.6652], ["O", 0.6521, 0.8304, 0.9517], ["O", 0.8176, 0.6877, 0.914], ["O", 0.4584, 0.2234, 0.9364], ["O", 0.3613, 0.0725, 0.5094], ["Ta", 0.3576, 0.3515, 0.7332], ["Si", 0.3849, 0.5679, 0.6649], ["O", 0.6343, 0.0144, 0.4907], ["Si", 0.6093, 0.6584, 0.6962], ["O", 0.996, 0.3484, 0.7673], ["O", 0.5171, 0.0791, 0.6518], ["O", 0.0156, 0.315, 0.5555], ["O", 0.4449, 0.6992, 0.5371], ["O", 0.9304, 0.1936, 0.7125], ["O", 0.0691, 0.0205, 0.6693], ["O", 0.5866, 0.7669, 0.8764], ["O", 0.8121, 0.9673, 0.6913], ["O", 0.0201, 0.8663, 0.5382], ["O", 0.6738, 0.2702, 0.8335], ["O", 0.7942, 0.8555, 0.8636], ["Ta", 0.3279, 0.3328, 0.9181], ["O", 0.8478, 0.7997, 0.982], ["Ta", 0.5995, 0.633, 0.5377], ["Si", 0.7466, 0.2291, 0.8722], ["Si", 0.0976, 0.5456, 0.9317], ["O", 0.9495, 0.6624, 0.574], ["O", 0.4858, 0.8647, 0.6251], ["Si", 0.8146, 0.5357, 0.7221], ["O", 0.2557, 0.8441, 0.5466], ["O", 0.3732, 0.8939, 0.9681], ["O", 0.8306, 0.0187, 0.9363], ["O", 0.6711, 0.7817, 0.6931], ["O", 0.0534, 0.0837, 0.9048], ["O", 0.1768, 0.1572, 0.5493], ["Si", 0.5611, 0.1286, 0.9323], ["Ta", 0.6254, 0.2628, 0.7766], ["O", 0.8351, 0.1294, 0.8622], ["O", 0.4382, 0.9153, 0.7842], ["O", 0.0228, 0.6082, 0.6462], ["O", 0.3466, 0.4422, 0.8752], ["Si", 0.983, 0.6924, 0.682], ["O", 0.2957, 0.6515, 0.8498], ["Ta", 0.1196, 0.7, 0.8431], ["O", 0.7667, 0.6714, 0.525], ["O", 0.2319, 0.9876, 0.7603], ["Si", 0.8909, 0.3042, 0.7399], ["O", 0.8021, 0.964, 0.5446], ["O", 0.0001, 0.9769, 0.7521], ["Ta", 0.6265, 0.2748, 0.5547], ["O", 0.8538, 0.408, 0.711], ["O", 0.3525, 0.5077, 0.622], ["Ta", 0.3919, 0.9673, 0.6543], ["O", 0.4658, 0.2978, 0.5444], ["O", 0.452, 0.2734, 0.7661], ["O", 0.8887, 0.7814, 0.6648], ["Si", 0.2624, 0.4707, 0.5867], ["Si", 0.9126, 0.9337, 0.5163], ["O", 0.2002, 0.2463, 0.9315], ["O", 0.6233, 0.935, 0.8256], ["Si", 0.7701, 0.85, 0.6686], ["Si", 0.1203, 0.2537, 0.5779], ["Si", 0.324, 0.097, 0.8652], ["O", 0.1258, 0.9749, 0.5937], ["O", 0.5575, 0.6466, 0.7425], ["O", 0.654, 0.1808, 0.9034], ["O", 0.6355, 0.1172, 0.5624], ["O", 0.3946, 0.2676, 0.6835], ["O", 0.579, 0.106, 0.7823], ["O", 0.1123, 0.1076, 0.9838], ["Ta", 0.9503, 0.0383, 0.7058], ["O", 0.2747, 0.6418, 0.6765], ["O", 0.6819, 0.6297, 0.9754], ["Si", 0.1421, 0.0627, 0.6295], ["O", 0.8634, 0.4813, 0.5498], ["O", 0.5974, 0.424, 0.7819], ["O", 0.1358, 0.5786, 0.8084], ["Si", 0.3359, 0.7639, 0.517], ["O", 0.1746, 0.1288, 0.4666], ["Si", 0.3984, 0.9377, 0.9219], ["Si", 0.8883, 0.6087, 0.5349], ["Si", 0.6027, 0.8363, 0.6005], ["O", 0.922, 0.6198, 0.7169], ["O", 0.4205, 0.4138, 0.4722], ["Ta", 0.6192, 0.5832, 0.7896], ["Ta", 0.2717, 0.4917, 0.8256], ["Si", 0.2315, 0.7616, 0.6938], ["O", 0.9832, 0.9831, 0.8345], ["O", 0.7102, 0.5661, 0.6909], ["O", 0.3081, 0.0363, 0.9102], ["O", 0.622, 0.2522, 0.7123], ["O", 0.6204, 0.7034, 0.5906], ["O", 0.9561, 0.6981, 0.8469], ["Si", 0.7516, 0.7352, 0.9549], ["O", 0.6019, 0.4841, 0.5467], ["Ta", 0.9179, 0.0096, 0.8891]]}, "definitions": "The barrier for holes is the channel's valence edge less the insulator's, and that for electrons is the insulator's conduction edge less the channel's. By our own rule, the glass's valence edge passes over one filled level for every 20 anions, which in oxides usually puts it 0.2 to 0.7 eV under the highest, and with nitrogen can put it further. Its conduction edge passes over up to as many empty levels that are spread over fewer than ten atoms.", "run_times": ["r²SCAN and HSE06 on the channel's crystal in our DFT code (8 atoms): 28 s on 16 vCPUs (AMD EPYC).", "melt, quench and vibrations of the glass with PET-MAD, 6 runs (107 atoms): 2,480 to 3,565 s each on 4 vCPUs (AMD EPYC).", "r²SCAN relaxation of the glass in our DFT code, 6 runs (107 atoms): 156 to 542 s each on 16 vCPUs (Intel Xeon).", "levels of the glass in our DFT code, once with HSE06 and twice with dielectric-dependent PBE0, 6 runs (107 atoms): 221 to 719 s each on 16 vCPUs (AMD EPYC, Intel Xeon).", "melt and quench of the insulator on the channel with PET-MAD, 10 runs (248 atoms): 634 to 2,780 s each on 16 vCPUs (AMD EPYC, Intel Xeon).", "r²SCAN relaxation of the stack in our DFT code, 10 runs (248 atoms): 253 to 411 s each on 16 vCPUs (AMD EPYC, Intel Xeon)."]}